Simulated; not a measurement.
{"formula": "RuSi4P4", "space_group": "P1", "property": "point defect", "of": {"defect": "Ru vacancy"}, "method": {"name": "r²SCAN supercell at one k-point, searched from several starting structures in PBEsol, corrected for its size, and set against HSE06's band edges", "program": "VASP 6.6.1, with our DFT code for the band edges and the permittivity, and pydefect 0.10.1 for the correction", "known_error": "This sort of defect wasn't checked systematically, but donors' levels deeper than 0.1 eV were 0.4 eV from measured ones on average, and anion vacancies' 0.6 eV; formation energies were 0.5 eV off for Schottky and Frenkel pairs, nearly all in halides, and a like calculation of neutral oxygen vacancies was 0.8 eV off."}, "notes": ["Charges from +2 to −2 were calculated, in a supercell of 54 atoms whose images lie 9.6 Å apart. There, at one mean-value k-point, away from Γ, VASP relaxed 15 defect structures with PBEsol, and then, with r²SCAN, the best at each charge that the defect held. A relaxation stops, often at its first step in the second functional, once it is predicted to gain under 4 meV more in the first or 8 meV in the second, and that gain is counted. One that runs out of steps may have up to 50 meV left. The size correction (after Kumagai and Oba) uses a static permittivity of 15.4 to 17.8 by axis.", "The remaining notes are on the crystal's structure and ground state.", "The gap in r²SCAN is typically 20 to 30% too narrow, by our tests."], "caution": "Some of these results are doubtful; see the notes after them.", "structure": {"cell": {"a": 4.952, "b": 5.652, "c": 6.181, "alpha": 85.5, "beta": 68.24, "gamma": 70.65}, "sites": [["Ru", "1a", 0, 0, 0], ["Si", "1a", 0.2375, 0.3455, 0.4333], ["Si", "1a", 0.3599, 0.5967, 0.8812], ["Si", "1a", 0.6713, 0.777, 0.2267], ["Si", "1a", 0.845, 0.974, 0.6902], ["P", "1a", 0.1609, 0.0181, 0.3199], ["P", "1a", 0.3425, 0.2297, 0.7592], ["P", "1a", 0.6209, 0.4132, 0.1237], ["P", "1a", 0.7677, 0.6447, 0.5643]], "relaxed_in": "r²SCAN", "starting_structure": "a calculated one from the Materials Project"}, "values": {"host_band_gap_eV": 2.24, "stable_charges": [0, -1, -2], "transition_levels": [{"charges": "0/-1", "above_valence_band_eV": 1.34, "below_conduction_band_eV": 0.9}, {"charges": "-1/-2", "above_valence_band_eV": 1.68, "below_conduction_band_eV": 0.56}], "formation_energy_with_fermi_level_at_valence_band_top_eV": {"+1": 2.77, "0": 2.67, "-1": 4.02, "-2": 5.7}, "formation_energy_with_fermi_level_in_mid_gap_eV": 2.67, "growth_for_these_energies": {"favours_the_defect": "most", "chemical_potentials_from_elements_at_0_K_eV": {"Ru": -2.23}, "in_equilibrium_with": ["solid SiP from the Materials Project"]}, "opposite_growth": {"chemical_potentials_from_elements_at_0_K_eV": {"Ru": -1.28}, "in_equilibrium_with": ["solid RuSi₂ from the Materials Project", "solid RuP₂ from the Materials Project"], "adds_to_formation_energy_eV": 0.95}, "unpaired_electrons": {"0": 0, "-1": 1, "-2": 0}, "capture_of_a_carrier": {"charge_before": -1, "captures": "hole", "zero_phonon_line_eV": 1.34, "relaxation_energy_eV": 0.15, "mean_phonon_energy_meV": 33, "huang_rhys_factor": 4.6, "classical_barrier_to_nonradiative_capture_eV": 2.35, "emission_peak_if_radiative_eV": 1.19, "emission_width_at_300_K_eV": 0.22}}, "ground_state": {"method": "r²SCAN", "program": "our DFT code", "energy_above_hull_meV_per_atom": 0, "magnetic_order": "none"}, "notes_on_the_results": {"notes": ["Aligned by the mean electrostatic potential, HSE06's valence-band top lies 0.46 eV below r²SCAN's, and its conduction-band bottom 0.12 eV above r²SCAN's, whose gap is 1.66 eV with the supercell's settings. Unless it is said below, a deep level stays put while those edges move, so its depth changes by that edge's shift.", "No positive state was found to be stable in the gap (though the crossing (+1/0) lies only 0.09 eV inside the valence band).", "At a charge of 0, its 3 nearest Si (at first 2.35 Å away) move by up to 0.2 Å outwards and 0.3 Å inwards, and its 3 nearest P (at first 2.41 to 2.46 Å away) move by under 0.05 Å on average, and two Si have formed a bond of 2.60 Å. At a charge of −1, with one unpaired electron and 39% of the atoms' spin on two Si, its 3 nearest Si (at first 2.35 Å away) move by up to 0.1 Å outwards and 0.2 Å inwards, and its 3 nearest P (at first 2.41 to 2.46 Å away) move by under 0.05 Å on average, and two Si have formed a bond of 2.64 Å. At a charge of −2, its 3 nearest Si (at first 2.35 Å away) move about 0.15 Å inwards, and its 3 nearest P (at first 2.41 to 2.46 Å away) move by under 0.05 Å on average.", "At a charge of −1 the defect can capture a hole from the valence-band top, which frees 1.34 eV. The atoms then move, by 1.4 amu^½ Å in mass-weighted distance, and give 0.15 eV to phonons, so the emission peaks at 1.19 eV. Of that relaxation, 0.03 eV is the correction for the cell's size, mostly for the ions' polarisation beyond it. The motion and its forces are only those within the cell. By the forces that set off that motion, the phonons' mean energy is 33 meV, and so the Huang–Rhys factor is 4.6. That makes the band 0.17 eV wide at half its height in the cold, and 0.22 eV at 300 K. The two states' parabolas cross 2.4 eV up, which is the classical barrier to capture without light. Any error in HSE06's gap passes into these energies. Stiff modes rule the phonons' mean energy, so the Huang–Rhys factor is a lower bound. In our tests in GaN, this method's emission peaks were 0.15 to 0.9 eV too low.", "These numbers aren't settled, and are only for information. With the Fermi level at the valence-band top, the formation energy came out at 2.97 eV at a charge of +2.", "At a charge of +1, where it isn't stable, the last carriers may be the band's own, which only so small a cell holds near the defect."]}, "run_times": {"this_property": ["Our DFT code, r²SCAN single point (9 atoms, 75 k-points): 9 s on 4 vCPUs (AMD EPYC).", "Our DFT code, HSE06 single point with band energies (9 atoms, 75 k-points, bands at 9 k-points): 2.1 min on 16 vCPUs (AMD EPYC).", "Our DFT code, r²SCAN single point with band energies (9 atoms, 150 k-points, bands at 4 k-points): 15 s on 4 vCPUs (AMD EPYC).", "Our DFT code, r²SCAN DFPT Γ-point phonons, permittivity and Born charges with their ground state (9 atoms, 120 k-points, further k-points of its own for the field's response): 59 s on 16 vCPUs (AMD EPYC).", "pydefect, finite-size charge corrections, 17 runs: 2 s each on 4 vCPUs (Intel Xeon), summing to 34 s.", "Its runs, timed or not, include those on the perfect crystal, and any on an element, but not those behind its hull of competing phases."]}}